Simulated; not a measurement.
{"what": "The passage of one Au atom through monolayer h-BN with a four-atom hole (one N and its three neighbours) whose 6 rim atoms are replaced by O.", "series": ["Metals through monolayer h-BN with a four-atom hole (one N and its three neighbours) whose 6 rim atoms are replaced by O (the metal changes)", "Au through openings in monolayer h-BN (the opening changes)"], "method": "Plane-wave PAW DFT in our DFT code, with a smooth cutoff about 540 eV, Gaussian smearing of 0.01 eV, a dipole correction and a search for lower electronic states at each minimum and top. Structures, and every value that names no other method, are from r²SCAN+rVV10 on Γ alone, at its own lattice constant. The values of HSE06+rVV10, rev-vdW-DF2, RPBE are single points at those structures, and not their own minima or saddles. HSE06's rVV10 has our DFT code's own fitted damping. RPBE has no dispersion. The periodic cell is neutral, with one guest, and the sheet free-standing, with no substrate, metal film or field. Energies are static, with no zero-point or thermal terms, and with collinear spin and no spin–orbit coupling.", "search": "The learned potential PET-MAD-S 1.6 proposed the structures: it dropped the atom on up to ten spots of each face (or of one, where they're alike) and put it at 16 random places in the sheet, all within 3.1 Å of the defect's middle. The minima and tops given here were then relaxed in r²SCAN+rVV10, with every atom free and the cell fixed, the tops by a climbing elastic band. The atom was also dropped into the widest channel in r²SCAN+rVV10 itself. The path is the lowest over all those hops, which may be joined through copies by symmetry. Hops that looked far lower than the highest weren't climbed. No path was tried on which the atom stays behind in place of one of the sheet's, so a lower route may exist.", "lab_check": "The barriers are unchecked, as we found no measured one for a metal's passage through a known opening. Against related measurements, mostly on supported sheets or bulk crystals, r²SCAN+rVV10 missed two of our marks. Taking a top under the free atom's energy plus 0.3 eV as passable, it gave 4 of 5 reported outcomes (3 of them inferred with DFT's help), but not the only one that was blocked, Au at bilayer silica. For K on graphene it gave a binding 46% (0.46 eV) stronger, and a height just over 7% lower, than those on graphite, against marks of 25% and 7%. It met our marks on 6 bond lengths in graphene's holes (1.2% off on average; 4 are EXAFS fits of N-doped carbon powders) and on adatoms' sites and magnetism (5 of 6 right, but not Co's site).", "known_errors": "The search can miss a lower path or minimum. A second one, with other random starts and twice the effort, moved 5 of 58 random cases' barriers by over 0.1 eV: one down by 0.4 eV (53%), and four up by 8 to 14%. Another learned potential led DFT to a barrier over 0.1 eV lower in 2 of 27 (by 4 to 5%), and to such a deeper minimum in 1 of 28 (by 7% of its binding). Cells about twice as large moved 10 barriers by 0.05 eV on average (1.5% of their mean, but 45% of the smallest), and their binding energies by up to 7%, though the cases that depend most on the k-mesh weren't among them. In 4 cases VASP, on the same structures, differed by up to 0.02 eV in the barrier (at most 8%) and up to 0.13 eV in the binding energy (29% of that one).", "definitions": "A minimum counts if the guest has pulled none of the sheet's atoms from its place and lies within 3.9 Å of the defect's axis, or else only where no other was found. A landing is the lowest such one that an atom dropped from that side relaxed into, which can lie within the sheet, or at which the proposed paths stopped at over 0.5 Å from the middle on that side, if the way from there has the same top. A barrier is the path's top over that landing, so it leaves out the energy to get away again afterwards. The binding energy is the free atom's and the empty sheet's, less that of the deepest minimum that counts, which needn't lie on the path. A height is over the sheet's middle plane, as that lies about the atom. The solid metal is fcc Au.", "empty_sheet": {"cell": "B33O6N29", "unstrained_lattice_constant_A": 2.499, "faces_are_alike": true, "widest_straight_channel_radius_to_the_nuclei_A": 2.56, "buckling_A": 0.01, "cell_moment_muB": {"r²SCAN+rVV10": 0.0, "HSE06+rVV10": 0.0, "rev-vdW-DF2": 0.0, "RPBE": 0.0}, "highest_filled_and_lowest_empty_level_from_the_upper_vacuum_eV": {"r²SCAN+rVV10": [-6.24, -0.85], "HSE06+rVV10": [-6.8, -1.04]}, "about": "This is the lowest form that was found from starts near the plain cut. One whose atoms have hopped to other sites could be lower.", "largest_move_as_the_opening_relaxed_A": 0.1}, "free_atom_moment_muB": {"r²SCAN+rVV10": 1.0, "HSE06+rVV10": 1.0, "rev-vdW-DF2": 1.0, "RPBE": 1.0}, "energies": {"barrier_from_above_eV": {"r²SCAN+rVV10": 1.08, "HSE06+rVV10": 1.15, "rev-vdW-DF2": 1.15, "RPBE": 1.59}, "binding_energy_eV": {"r²SCAN+rVV10": 0.46, "HSE06+rVV10": 0.28, "rev-vdW-DF2": 0.26, "RPBE": -0.25}, "top_over_the_free_atom_eV": {"r²SCAN+rVV10": 0.62, "HSE06+rVV10": 0.87, "rev-vdW-DF2": 0.9, "RPBE": 1.84}, "deepest_minimum_over_the_solid_metal_eV": {"r²SCAN+rVV10": 3.35}, "top_over_the_solid_metal_eV": {"r²SCAN+rVV10": 4.43}, "deepest_minimum_over_an_adatom_on_the_perfect_sheet_eV": {"r²SCAN+rVV10": 0.08, "HSE06+rVV10": 0.05, "rev-vdW-DF2": 0.11, "RPBE": 0.06}, "top_over_an_adatom_on_the_perfect_sheet_eV": {"r²SCAN+rVV10": 1.16, "HSE06+rVV10": 1.2, "rev-vdW-DF2": 1.27, "RPBE": 1.65}}, "agreement": {"barrier_from_above": "The 4 functionals span 0.51 eV (47% of r²SCAN+rVV10's value), and agree on the sign.", "binding_energy": "The 4 functionals span 0.71 eV (154% of r²SCAN+rVV10's value), and differ in sign.", "top_over_the_free_atom": "The 4 functionals span 1.22 eV (197% of r²SCAN+rVV10's value), and agree on the sign."}, "rates": {"about": "log₁₀ of the passages a second of an atom at the upper landing, by Arrhenius's law with an assumed, and not calculated, attempt frequency of 10¹³ per second. It leaves out getting away on the far side, and the atom's leaving by easier ways.", "at_100_C": {"r²SCAN+rVV10": -1.6, "HSE06+rVV10": -2.5, "rev-vdW-DF2": -2.5, "RPBE": -8.5, "spread_in_decades": 6.9}, "at_400_C": {"r²SCAN+rVV10": 4.9, "HSE06+rVV10": 4.4, "rev-vdW-DF2": 4.4, "RPBE": 1.1, "spread_in_decades": 3.8}}, "landing_from_above": {"height_A": 1.74, "nearest_neighbours_A": {"O": [3.09, 3.09, 3.1, 3.11, 3.12, 3.12], "B": [3.4, 3.4, 3.42]}, "guest_hirshfeld_moment_muB": 0.86, "guest_bader_charge_e": 0.0, "largest_move_of_a_sheet_atom_A": 0.05, "cell_moment_muB": {"r²SCAN+rVV10": 1.0, "HSE06+rVV10": 1.0, "rev-vdW-DF2": 1.0, "RPBE": 1.0}, "highest_filled_and_lowest_empty_level_from_the_upper_vacuum_eV": {"r²SCAN+rVV10": [-4.94, -3.68], "HSE06+rVV10": [-4.95, -3.19]}}, "top_of_the_path": {"height_A": 0.02, "nearest_neighbours_A": {"O": [2.61, 2.61, 2.63, 2.63, 2.64, 2.65], "B": [2.96, 2.97, 2.98]}, "guest_hirshfeld_moment_muB": 0.65, "guest_bader_charge_e": 0.01, "largest_move_of_a_sheet_atom_A": 0.43, "cell_moment_muB": {"r²SCAN+rVV10": 1.0, "HSE06+rVV10": 1.0, "rev-vdW-DF2": 1.0, "RPBE": 1.0}, "highest_filled_and_lowest_empty_level_from_the_upper_vacuum_eV": {"r²SCAN+rVV10": [-2.58, -1.73], "HSE06+rVV10": [-2.8, -1.44]}, "energy_of_bending_the_sheet_alone_eV": 0.2}, "lower_minimum_away_from_the_opening": {"under_the_deepest_that_counts_eV": 0.08, "height_A": 2.39, "from_the_axis_A": 4.27, "nearest_neighbours_A": {"N": [2.38]}}, "path": {"about": "From above to below, in r²SCAN+rVV10. Energies count from the landing from above, and the images' include the smearing's entropy.", "steps": [{"minimum_eV": 0.0, "height_A": 1.74, "nearest_neighbours_A": {"O": [3.09, 3.09, 3.1, 3.11, 3.12, 3.12], "B": [3.4, 3.4, 3.42]}}, {"hop": "climbed", "top_eV": 1.08, "images_height_A": [1.74, 1.21, 0.02, -0.88, -1.58, -1.74], "images_eV": [0.0, 0.18, 1.08, 0.41, 0.04, 0.0], "images_cell_moment_muB": [1.0, 1.0, 1.0, 1.0, 1.0, 1.0]}, {"minimum_eV": 0.0, "height_A": -1.74, "nearest_neighbours_A": {"O": [3.09, 3.09, 3.1, 3.11, 3.12, 3.12], "B": [3.4, 3.4, 3.42]}}], "crosses_this_far_from_the_axis_A": 0.0}, "structures": {"about": "Cartesian positions in Å, from r²SCAN+rVV10, of the guest and of 24 of the sheet's atoms about its way.", "cell": [[14.996, 0.0, 0.0], [-7.498, 12.987, 0.0], [0.0, 0.0, 14.0]], "empty": ["B -2.44 2.88 0.00", "O -1.20 2.26 0.00", "N -2.49 4.33 0.00", "B 1.28 -3.55 0.00", "O 1.35 -2.17 0.00", "O 2.56 -0.09 0.00", "B 0.00 2.93 0.00", "O 1.20 2.26 0.00", "N 0.00 4.36 0.00", "B 2.53 -1.46 0.00", "N 3.78 -2.18 0.00", "B 3.71 0.67 0.00", "B 2.44 2.88 0.00", "N 3.68 2.13 0.00", "N 2.49 4.33 0.00", "N -4.99 -0.01 0.00", "N -3.78 -2.18 0.00", "B -3.71 0.67 0.00", "O -2.56 -0.09 0.00", "N -3.68 2.13 0.00", "B -1.28 -3.55 0.00", "N 0.00 -4.25 0.00", "B -2.53 -1.46 0.00", "O -1.35 -2.17 0.00"], "landing_from_above": ["Au 0.02 0.02 1.72", "B -2.44 2.88 -0.02", "O -1.20 2.26 -0.05", "N -2.49 4.33 0.00", "B 1.28 -3.55 -0.02", "O 1.35 -2.17 -0.05", "O 2.56 -0.09 -0.05", "B 0.00 2.93 -0.03", "O 1.20 2.26 -0.05", "N 0.00 4.36 0.00", "B 2.54 -1.47 -0.03", "N 3.78 -2.18 0.00", "B 3.71 0.67 -0.03", "B 2.44 2.88 -0.03", "N 3.68 2.13 -0.03", "N 2.49 4.33 0.00", "N -4.99 -0.01 0.01", "N -3.78 -2.18 0.01", "B -3.71 0.67 -0.02", "O -2.56 -0.09 -0.04", "N -3.68 2.13 -0.02", "B -1.28 -3.55 -0.01", "N 0.00 -4.25 -0.02", "B -2.54 -1.46 -0.02", "O -1.35 -2.17 -0.04"], "top_of_the_path": ["Au -0.01 0.02 0.03", "B -2.45 2.90 -0.17", "O -1.22 2.31 -0.40", "N -2.50 4.34 -0.09", "B 1.29 -3.57 0.19", "O 1.39 -2.19 0.24", "O 2.60 -0.10 0.10", "B 0.00 2.96 -0.33", "O 1.21 2.32 -0.43", "N 0.00 4.38 -0.16", "B 2.57 -1.48 0.13", "N 3.80 -2.19 0.04", "B 3.73 0.67 -0.03", "B 2.45 2.90 -0.22", "N 3.69 2.13 -0.12", "N 2.50 4.34 -0.12", "N -5.01 -0.01 0.01", "N -3.79 -2.19 0.11", "B -3.73 0.67 0.07", "O -2.61 -0.10 0.28", "N -3.68 2.13 -0.05", "B -1.29 -3.57 0.25", "N 0.00 -4.26 0.21", "B -2.57 -1.48 0.26", "O -1.40 -2.20 0.39"]}, "run_times": ["relaxation with r²SCAN+rVV10 in our DFT code (2 atoms): 4 s on 8 vCPUs (AMD EPYC).", "starting structures, relaxed by the learned potential PET-MAD-S 1.6 (68 atoms): 58 s on 4 vCPUs (AMD EPYC).", "r²SCAN+rVV10 relaxations in our DFT code, with searches for lower electronic states, 10 runs (68 to 69 atoms): 30 to 156 s each on 16 vCPUs (AMD EPYC, Intel Xeon).", "a search for resting places and paths, by the learned potential PET-MAD-S 1.6 (69 atoms): 119 s on 8 vCPUs (AMD EPYC).", "r²SCAN+rVV10 climbing elastic band in our DFT code, with a search for lower electronic states at its top (69 atoms): 745 s on 16 vCPUs (Intel Xeon).", "single points in our DFT code, with searches for lower electronic states, by r²SCAN+rVV10, rev-vdW-DF2, RPBE, 4 runs (1 to 69 atoms): 37 to 145 s each on 16 vCPUs (AMD EPYC).", "HSE06+rVV10 single point in our DFT code, started from r²SCAN+rVV10's, with searches for lower electronic states, 3 runs (1 to 69 atoms): 15 to 18 s each on one H200.", "single points in our DFT code, with searches for lower electronic states, by r²SCAN+rVV10 (68 atoms): 32 s on 16 vCPUs (AMD EPYC).", "HSE06+rVV10 single point in our DFT code, started from r²SCAN+rVV10's, with searches for lower electronic states (68 atoms): 20 s on one H100.", "r²SCAN+rVV10 relaxation of the solid metal in our DFT code (1 atoms): 9 s on 8 vCPUs (AMD EPYC)."]}